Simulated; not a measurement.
{"material": "amorphous Nb₀.₇Ti₀.₃O₁.₄₃N₀.₆₁ on Si", "family": "amorphous insulators on silicon, germanium and other cubic channels", "design": {"channel": "Si", "host": "Nb", "guest": "Ti", "share": 0.3, "nitrogen": 0.3}, "what": "one cell of amorphous Nb₀.₇Ti₀.₃O₁.₄₃N₀.₆₁", "formula": "Nb24Ti10N20O50", "method": "Quenched from the melt with the learned potential PET-MAD, which also gave the vibrations, and relaxed with its cell in r²SCAN (our DFT code). The gap with vibrations is from one snapshot, so its difference from the gap at rest is noisy. A gap is at Γ. It passes over one filled level for every 20 anions, and up to as many empty ones that are spread over fewer than ten atoms. The optical permittivity is from r²SCAN in VASP.", "check_against_measurements": {"summary": "This method failed its check, against internal photoemission from one group on 12 channels and photoemission from seven groups on silicon. Between channels, a change in the insulator's conduction edge over the channel's valence edge was 0.68 eV off (root mean square), where 0.5 was allowed and predicting no change gives 0.70. A change of insulator was 0.69 eV off for electrons, against 0.64, and 0.87 for holes, against 0.92. Without silica, both were about twice as far off as predicting no change. Against internal photoemission, the conduction edges of insulators other than silica lay 0.5 eV too low on silicon, on average, and 0.5 eV too high on germanium. Barriers for holes were 0.7 eV too high on average, and Al₂O₃'s and HfO₂'s on silicon 0.9 to 2.3 eV too high. Nine of the alloy channels weren't compared, SiGe among them. The channel's gap, which the barrier for electrons subtracts, is unchecked, as are the density, the permittivity and the bonds.", "properties": {}}, "caveats": ["By our own rule, a cell is partly crystallised if its cations' strongest Bragg peak is over half a perfect crystal's. Glassy ones have 0.15 to 0.4 of it, and some lie between.", "The hybrid's gaps of these glasses can miss those of real films by about 2 eV either way. Silica's is 9.9 eV against a measured 8.9 (Afanas'ev and Stesmans, 2000)."], "quench_ps": 14.1, "partly_crystallised": false, "density_g_cm3": 3.916, "optical_permittivity_zz": 5.494, "gap_ev": {"r2scan": 2.503, "hse06": 3.367, "dielectric_dependent_pbe0": 3.58, "dielectric_dependent_pbe0_with_vibrations": 3.318}, "cations": {"Nb": {"anions_around": 5.375, "median_bond_angstrom": 1.981}, "Ti": {"anions_around": 5.4, "median_bond_angstrom": 1.962}}, "largest_force_left_ev_angstrom": 0.021, "structure_from_learned_potential": {"lattice_angstrom": [[11.715, 0.0, 0.0], [0.0, 11.715, 0.0], [0.0, 0.0, 11.715]], "sites_fractional": [["Nb", 0.1787, 0.9586, 0.9519], ["O", 0.6119, 0.7638, 0.8785], ["O", 0.9832, 0.7154, 0.7314], ["Nb", 0.654, 0.2181, 0.6422], ["O", 0.1783, 0.0718, 0.8328], ["N", 0.65, 0.3562, 0.7122], ["N", 0.4794, 0.5666, 0.1263], ["O", 0.4363, 0.6721, 0.9335], ["N", 0.768, 0.8675, 0.7246], ["O", 0.3835, 0.0302, 0.2416], ["O", 0.1633, 0.3911, 0.7598], ["O", 0.2001, 0.8412, 0.5024], ["O", 0.0424, 0.4532, 0.2051], ["N", 0.4175, 0.8886, 0.4501], ["Ti", 0.4053, 0.18, 0.2818], ["Nb", 0.267, 0.4898, 0.6935], ["O", 0.6603, 0.872, 0.3197], ["O", 0.6237, 0.5256, 0.9106], ["Nb", 0.3671, 0.1137, 0.74], ["Nb", 0.9193, 0.8668, 0.7148], ["O", 0.0476, 0.1517, 0.1958], ["Nb", 0.3099, 0.24, 0.0331], ["Nb", 0.2316, 0.1259, 0.5245], ["O", 0.5624, 0.145, 0.3207], ["N", 0.0669, 0.1071, 0.5251], ["O", 0.2414, 0.2136, 0.6685], ["O", 0.2601, 0.214, 0.2006], ["Ti", 0.5138, 0.6746, 0.242], ["N", 0.2982, 0.8477, 0.9829], ["O", 0.5031, 0.9026, 0.018], ["O", 0.0746, 0.7895, 0.927], ["O", 0.2403, 0.4818, 0.333], ["Nb", 0.1441, 0.2453, 0.8296], ["Nb", 0.8808, 0.1271, 0.8566], ["N", 0.1537, 0.3012, 0.9922], ["Ti", 0.5292, 0.6248, 0.5036], ["N", 0.8034, 0.1838, 0.2734], ["N", 0.2423, 0.5824, 0.8674], ["Ti", 0.7521, 0.7298, 0.425], ["Nb", 0.1318, 0.59, 0.2957], ["O", 0.7574, 0.1444, 0.7499], ["Nb", 0.9919, 0.6975, 0.0363], ["Nb", 0.762, 0.8238, 0.1851], ["Ti", 0.3783, 0.9171, 0.1113], ["Ti", 0.3762, 0.4598, 0.4118], ["O", 0.6395, 0.6366, 0.3662], ["Nb", 0.1623, 0.7021, 0.7962], ["N", 0.3801, 0.4011, 0.0163], ["N", 0.1614, 0.6147, 0.6528], ["Ti", 0.5846, 0.6528, 0.988], ["Nb", 0.5028, 0.3932, 0.1567], ["Nb", 0.6294, 0.7804, 0.7031], ["Nb", 0.4366, 0.8449, 0.8774], ["N", 0.4888, 0.8519, 0.7098], ["O", 0.421, 0.4739, 0.7534], ["O", 0.3361, 0.1997, 0.4231], ["O", 0.0425, 0.5866, 0.4269], ["N", 0.4424, 0.3641, 0.2985], ["N", 0.9865, 0.2329, 0.8125], ["O", 0.6232, 0.0467, 0.5369], ["O", 0.657, 0.3691, 0.2062], ["O", 0.4299, 0.6075, 0.3668], ["N", 0.1961, 0.0109, 0.369], ["O", 0.2263, 0.8919, 0.195], ["N", 0.3152, 0.0156, 0.6147], ["O", 0.4223, 0.7978, 0.2231], ["O", 0.9568, 0.8895, 0.5616], ["Ti", 0.0921, 0.4434, 0.0684], ["N", 0.2715, 0.8173, 0.7623], ["O", 0.8672, 0.1487, 0.0138], ["O", 0.5108, 0.477, 0.5139], ["O", 0.9506, 0.9975, 0.3203], ["O", 0.072, 0.9831, 0.0671], ["O", 0.3984, 0.6836, 0.5752], ["O", 0.6335, 0.723, 0.1303], ["O", 0.219, 0.7155, 0.3279], ["O", 0.9568, 0.986, 0.8233], ["O", 0.851, 0.7619, 0.3038], ["O", 0.0471, 0.6954, 0.1788], ["O", 0.4993, 0.1798, 0.6808], ["O", 0.6111, 0.6144, 0.6717], ["O", 0.2929, 0.432, 0.5486], ["Nb", 0.5755, 0.9274, 0.4512], ["Nb", 0.3364, 0.5525, 0.0069], ["O", 0.8433, 0.7403, 0.0517], ["N", 0.6349, 0.79, 0.5299], ["O", 0.9536, 0.4723, 0.6311], ["N", 0.8031, 0.9624, 0.1349], ["Nb", 0.3291, 0.8317, 0.5999], ["O", 0.4146, 0.0086, 0.8455], ["Nb", 0.1811, 0.0585, 0.1951], ["Nb", 0.8939, 0.0927, 0.18], ["Ti", 0.5757, 0.4854, 0.7601], ["Nb", 0.0449, 0.9752, 0.4441], ["N", 0.2789, 0.0613, 0.0461], ["O", 0.8456, 0.6672, 0.5298], ["O", 0.463, 0.2303, 0.118], ["O", 0.998, 0.5447, 0.9873], ["Nb", 0.9932, 0.6038, 0.5849], ["O", 0.2086, 0.5515, 0.1069], ["O", 0.3307, 0.222, 0.8719], ["Ti", 0.285, 0.8652, 0.3462], ["Nb", 0.6759, 0.2541, 0.328], ["O", 0.6941, 0.2732, 0.4895]]}, "structure_after_r2scan": {"lattice_angstrom": [[11.795, 0.308, -0.313], [0.308, 11.962, 0.053], [-0.313, 0.053, 11.401]], "sites_fractional": [["Nb", 0.1697, 0.974, 0.9468], ["O", 0.6078, 0.7602, 0.882], ["O", 0.9941, 0.6996, 0.7183], ["Nb", 0.6429, 0.2098, 0.6521], ["O", 0.1756, 0.0814, 0.8208], ["N", 0.6396, 0.3493, 0.7134], ["N", 0.486, 0.553, 0.1286], ["O", 0.4326, 0.6743, 0.9356], ["N", 0.7848, 0.8486, 0.7492], ["O", 0.3795, 0.0286, 0.2439], ["O", 0.1512, 0.3947, 0.756], ["O", 0.2033, 0.8493, 0.4997], ["O", 0.0557, 0.464, 0.1947], ["N", 0.4226, 0.901, 0.4472], ["Ti", 0.4016, 0.1724, 0.2887], ["Nb", 0.2628, 0.48, 0.6944], ["O", 0.6609, 0.8772, 0.312], ["O", 0.619, 0.5252, 0.8918], ["Nb", 0.3612, 0.118, 0.7481], ["Nb", 0.9358, 0.8574, 0.7384], ["O", 0.0377, 0.1497, 0.2094], ["Nb", 0.2997, 0.2426, 0.04], ["Nb", 0.2239, 0.1313, 0.5197], ["O", 0.5598, 0.115, 0.3357], ["N", 0.0637, 0.1, 0.527], ["O", 0.2319, 0.2198, 0.6644], ["O", 0.2523, 0.2134, 0.2052], ["Ti", 0.5157, 0.6695, 0.2404], ["N", 0.2891, 0.8572, 0.9774], ["O", 0.4996, 0.8959, 0.0267], ["O", 0.054, 0.7948, 0.8979], ["O", 0.2556, 0.4883, 0.3329], ["Nb", 0.1344, 0.2512, 0.8223], ["Nb", 0.8837, 0.1269, 0.8665], ["N", 0.1486, 0.3105, 0.9916], ["Ti", 0.5353, 0.6359, 0.5077], ["N", 0.7938, 0.15, 0.2875], ["N", 0.2376, 0.5792, 0.8665], ["Ti", 0.7471, 0.7445, 0.4199], ["Nb", 0.147, 0.6016, 0.2839], ["O", 0.7526, 0.137, 0.762], ["Nb", 0.9809, 0.7061, 0.0182], ["Nb", 0.751, 0.8239, 0.1735], ["Ti", 0.3702, 0.9189, 0.1098], ["Ti", 0.3888, 0.4581, 0.4215], ["O", 0.6388, 0.6459, 0.3719], ["Nb", 0.1657, 0.6988, 0.7824], ["N", 0.3754, 0.3956, 0.0245], ["N", 0.1735, 0.6112, 0.638], ["Ti", 0.5857, 0.6424, 0.9803], ["Nb", 0.5009, 0.3841, 0.1678], ["Nb", 0.6392, 0.7873, 0.7019], ["Nb", 0.4369, 0.8415, 0.8796], ["N", 0.491, 0.8603, 0.7148], ["O", 0.4167, 0.4774, 0.763], ["O", 0.3331, 0.1996, 0.4267], ["O", 0.0489, 0.6058, 0.4062], ["N", 0.4607, 0.3516, 0.3204], ["N", 0.9785, 0.2346, 0.8167], ["O", 0.6127, 0.0444, 0.5568], ["O", 0.6546, 0.3366, 0.199], ["O", 0.442, 0.5968, 0.3669], ["N", 0.1993, 0.018, 0.372], ["O", 0.2256, 0.899, 0.1946], ["N", 0.3127, 0.0231, 0.615], ["O", 0.4222, 0.7927, 0.2219], ["O", 0.9684, 0.8922, 0.5839], ["Ti", 0.1009, 0.4579, 0.0569], ["N", 0.2749, 0.81, 0.7573], ["O", 0.8667, 0.1504, 0.024], ["O", 0.5151, 0.4919, 0.5485], ["O", 0.9657, 0.9736, 0.3192], ["O", 0.0666, 0.9932, 0.0657], ["O", 0.4085, 0.7049, 0.5633], ["O", 0.6303, 0.7099, 0.1309], ["O", 0.2315, 0.7186, 0.3236], ["O", 0.969, 0.9911, 0.8339], ["O", 0.8434, 0.7556, 0.2912], ["O", 0.0505, 0.7053, 0.1618], ["O", 0.4909, 0.1807, 0.6961], ["O", 0.6212, 0.6288, 0.6722], ["O", 0.3072, 0.4218, 0.5521], ["Nb", 0.5707, 0.9506, 0.4403], ["Nb", 0.3428, 0.5491, 0.0085], ["O", 0.831, 0.7365, 0.0391], ["N", 0.6399, 0.8087, 0.5299], ["O", 0.9703, 0.4712, 0.5963], ["N", 0.8095, 0.9529, 0.1241], ["Nb", 0.342, 0.8481, 0.61], ["O", 0.407, 0.006, 0.8512], ["Nb", 0.1739, 0.0635, 0.1996], ["Nb", 0.8929, 0.0746, 0.1873], ["Ti", 0.5667, 0.4865, 0.7334], ["Nb", 0.0568, 0.9641, 0.458], ["N", 0.2686, 0.0667, 0.0447], ["O", 0.8489, 0.6761, 0.5218], ["O", 0.4535, 0.2245, 0.1334], ["O", 0.9994, 0.5581, 0.9711], ["Nb", 0.999, 0.6055, 0.5655], ["O", 0.2174, 0.5632, 0.105], ["O", 0.3207, 0.2245, 0.8761], ["Ti", 0.2873, 0.8698, 0.3487], ["Nb", 0.6676, 0.2281, 0.3324], ["O", 0.6839, 0.2558, 0.4942]]}, "run_times": ["r²SCAN and HSE06 on the channel's crystal in our DFT code (8 atoms): 26 s on 16 vCPUs (Intel Xeon).", "melt, quench and vibrations of the glass with PET-MAD, 6 runs (104 atoms): 1,913 to 2,524 s each on 4 vCPUs (AMD EPYC).", "r²SCAN relaxation of the glass in our DFT code, 6 runs (104 atoms): 261 to 782 s each on 16 vCPUs (AMD EPYC, Intel Xeon).", "levels of the glass in our DFT code, once with HSE06 and twice with dielectric-dependent PBE0, 6 runs (104 atoms): 285 to 558 s each on 16 vCPUs (AMD EPYC, Intel Xeon).", "melt and quench of the insulator on the channel with PET-MAD, 10 runs (224 atoms): 581 to 1,327 s each on 16 vCPUs (AMD EPYC, Intel Xeon).", "r²SCAN relaxation of the stack in our DFT code, 10 runs (224 atoms): 144 to 467 s each on 16 vCPUs (AMD EPYC, Intel Xeon)."]}